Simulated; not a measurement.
{"formula": "Na4UO2(CO3)3", "space_group": "P-3c1", "property": "spin–orbit splittings at the band edges", "method": {"name": "r²SCAN with spin–orbit coupling", "program": "dft", "known_error": "In our tests on 11 semiconductors with no atom heavier than tellurium, r²SCAN's split-off energies were typically 5% under the measured ones (in Carrier and Wei, arXiv:cond-mat/0403409), while its gaps are usually too narrow, and its spin splittings have had only one test against measurement (Sakano et al., arXiv:1205.3005)."}, "notes": ["The bands, and so the gap, were made self-consistent with spin–orbit coupling, with no atom moved.", "The crystal has an inversion, which with time reversal keeps every level twofold, so no band's spins are split.", "The remaining notes are on the crystal's structure and ground state.", "Where empty 5f levels set the gap, that in r²SCAN can be far narrower than a hybrid functional's, and we haven't tested it against measurement.", "With spin–orbit coupling a gap in r²SCAN is usually too narrow, so it needn't be nearer the real one than the gap without."], "caution": "The crystal's structure or ground state is in some doubt; see the notes after the results.", "values": {"r²SCAN_gap_without_the_coupling_eV": 2.61, "r²SCAN_gap_with_the_coupling_eV": 2.38, "valence_top_at": "K", "conduction_bottom_at": "K", "valence_spin_splitting_meV": 0, "valence_spin_splitting_coefficient_α_eV_Å": 0, "conduction_spin_splitting_meV": 0, "conduction_spin_splitting_coefficient_α_eV_Å": 0}, "structure": {"cell": {"a": 9.31, "c": 12.814}, "sites": [["Na", "2a", 0, 0, 0.25], ["Na", "2b", 0, 0, 0], ["Na", "12g", 0.1277, 0.4359, 0.1248], ["U", "4d", "1/3", "2/3", 0.3702], ["C", "12g", 0.0749, 0.3275, 0.8717], ["O", "4d", "1/3", "2/3", 0.0131], ["O", "4d", "1/3", "2/3", 0.2272], ["O", "12g", 0.036, 0.2142, 0.6224], ["O", "12g", 0.0453, 0.4493, 0.8821], ["O", "12g", 0.1443, 0.3749, 0.3558]], "relaxed_in": "r²SCAN", "starting_structure": "a measured one from the Crystallography Open Database"}, "ground_state": {"method": "r²SCAN", "program": "dft", "energy_above_hull_meV_per_atom": 0, "magnetic_order": "none"}, "notes_on_the_results": {"notes": ["Without the coupling, neither edge is a threefold level that lies clear of the other bands, so no split-off energy is given.", "The remaining notes are on the crystal's structure and ground state.", "The ground state's band edges weren't searched for again with spin–orbit coupling, so its gap with that may be too wide."]}, "run_times": {"this_property": ["r²SCAN+SOC single point with band energies (76 atoms, 18 k-points, with a search for the band edges over many further k-points): 97 s on 16 vCPUs (Intel Xeon)."]}}